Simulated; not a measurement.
{"material": "β-AlIn₀.₂₅Ga₀.₇₅O₃/β-Al₀.₂₅In₀.₂₅Ga₁.₅O₃ on β-Ga₂O₃(001)", "family": "junctions of β-Ga₂O₃'s alloys", "design": {"substrate": "beta-Ga2O3", "face": "001", "first": "beta-AlIn0.25Ga0.75O3", "second": "beta-Al0.25In0.25Ga1.5O3"}, "junction": "β-AlIn₀.₂₅Ga₀.₇₅O₃/β-Al₀.₂₅In₀.₂₅Ga₁.₅O₃ on β-Ga₂O₃(001)", "structure": "β-gallia", "substrate": "β-Ga₂O₃", "face": "(001)", "method": {"program": "dft", "version": "0.2.0 for most permittivities and relaxations of superlattices", "settings": "PAW at 520 eV. Each layer is relaxed in r²SCAN as a strained bulk crystal. Its band edges are those of a dielectric-dependent hybrid, which is PBE0 with its share of exact exchange set once to the inverse of the layer's electronic permittivity in r²SCAN. r²SCAN adds the shifts from a finer k-mesh and from spin–orbit coupling. The potentials at the atoms of an r²SCAN superlattice line up the two layers, whose middles are held while the interfaces relax, and the barriers are the mean of its two interfaces'."}, "check_against_measurements": {"summary": "The barrier for electrons was compared with 10 measured junctions of β-(Al,Ga)₂O₃ on β-Ga₂O₃ (Bhuiyan et al., 2020, 2021 and 2023; Wakabayashi et al., 2018), each a valence offset from photoemission plus measured gaps, with up to 52% Al, which was rounded to eighths. Its mean error was 0.07 eV in a value and 0.12 eV in a change between two junctions, but nine of the ten come from one laboratory and are uncertain by 0.15 to 0.2 eV, and four are on (100), which isn't offered here since its calculated value depends by up to 0.2 eV on where the alloy's cell is cut. The barrier for holes, on which the type of alignment rests, failed its check, and the face's effect, alloys with In or more Al, other substrates and the gaps are unchecked.", "properties": {"barrier for electrons": {"bar": "met", "least_change_taken_as_resolved": "0.2 eV"}}, "failed": {"barrier for holes": "an error in a change of 0.133 eV, against a bar of 0.06 and 0.125 for predicting no change"}}, "warnings": "An alloy is one small ordered cell, the interfaces are undoped, and the atoms don't vibrate. Whether a layer could be grown, or would relax its strain, separate or take another structure, is untested.", "definitions": "The barrier for electrons is the second layer's conduction edge less the first's, and that for holes is the first's valence edge less the second's. Of the four methods, the last is the result, and the only one that the check against measurements speaks of. The substrate only sets the lattice in the plane. Strain is positive under tension, against a lattice that in an alloy is interpolated linearly between calculated ones.", "barriers_from_the_first_layer_into_the_second_eV": {"r²SCAN": {"electrons": -0.487, "holes": 0.056}, "HSE06": {"electrons": -0.447, "holes": 0.032}, "dielectric-dependent hybrid": {"electrons": -0.536, "holes": -0.134}, "that hybrid with spin–orbit coupling": {"electrons": -0.536, "holes": -0.134}}, "calculated_alignment": "straddling (type I)", "layers": [{"material": "β-AlIn₀.₂₅Ga₀.₇₅O₃", "is_an_ordered_model_of_an_alloy": true, "strains_along_the_cell_vectors_in_the_plane_percent": [0.34, 0.6], "principal_strains_in_the_plane_percent": [0.34, 0.6], "strain_along_the_growth_percent": 0.02, "mean_bonds_A": {"In–O": 2.133, "Al–O": 1.958, "Ga–O in tetrahedra": 1.843, "Al–O in tetrahedra": 1.798}, "electronic_permittivity_r2scan": 3.4, "share_of_exact_exchange": 0.294, "orbitals_of_the_edges_r2scan": {"valence": {"O 2p": 0.98, "Al 3p": 0.007}, "conduction": {"O 2s": 0.285, "O 2p": 0.09, "In 5s": 0.163, "Al 3s": 0.141, "Al 3p": 0.008, "Ga 4s": 0.298, "Ga 4p": 0.011}}, "gap_eV": {"r²SCAN": 3.428, "HSE06": 4.528, "dielectric-dependent hybrid": 5.705, "that hybrid with spin–orbit coupling": 5.706}, "structure_before_relaxing_A": {"symbols": ["O", "O", "O", "O", "O", "O", "O", "O", "O", "O", "O", "O", "In", "Al", "Al", "Al", "Ga", "Ga", "Al", "Ga"], "cell": [[12.254, 0.0, 0.0], [0.0, 3.039, 0.0], [-1.336968, 0.0, 5.59338]], "positions": [[1.874844, 0.0, 0.615272], [8.001844, 1.5195, 0.615272], [5.734383, 0.0, 1.437499], [11.861383, 1.5195, 1.437499], [9.549803, 0.0, 2.444307], [3.422803, 1.5195, 2.444307], [1.367229, 0.0, 3.149073], [7.494229, 1.5195, 3.149073], [5.182649, 0.0, 4.155881], [-0.944351, 1.5195, 4.155881], [9.042189, 0.0, 4.978108], [2.915189, 1.5195, 4.978108], [7.667832, 0.0, 1.756321], [1.540832, 1.5195, 1.756321], [3.2492, 0.0, 3.837059], [9.3762, 1.5195, 3.837059], [10.877062, 0.0, 1.146643], [4.750062, 1.5195, 1.146643], [0.039971, 0.0, 4.446737], [6.166971, 1.5195, 4.446737]]}, "structure_after_relaxing_A": {"symbols": ["O", "O", "O", "O", "O", "O", "O", "O", "O", "O", "O", "O", "In", "Al", "Al", "Al", "Ga", "Ga", "Al", "Ga"], "cell": [[12.254, 0.0, 0.0], [0.0, 3.039, 0.0], [-1.364949, 0.0, 5.610081]], "positions": [[1.808498, -0.0, 0.628786], [8.062343, 1.5195, 0.449334], [5.549561, -0.0, 1.362274], [11.947507, 1.5195, 1.499186], [9.696151, 0.0, 2.585628], [3.280902, 1.5195, 2.424053], [1.323047, 0.0, 3.18944], [7.573299, 1.5195, 3.324732], [5.024516, -0.0, 4.069079], [-0.863405, 1.5195, 4.240755], [9.226523, 0.0, 5.025425], [2.862748, 1.5195, 4.87673], [7.638249, 0.0, 1.789975], [1.497318, 1.5195, 1.775201], [3.146693, -0.0, 3.775803], [9.518249, 1.5195, 3.940424], [10.962778, 0.0, 1.209704], [4.560735, 1.5195, 1.061605], [0.041954, 0.0, 4.493204], [6.032838, 1.5195, 4.379474]]}}, {"material": "β-Al₀.₂₅In₀.₂₅Ga₁.₅O₃", "is_an_ordered_model_of_an_alloy": true, "strains_along_the_cell_vectors_in_the_plane_percent": [-1.02, -1.01], "principal_strains_in_the_plane_percent": [-1.02, -1.01], "strain_along_the_growth_percent": 0.82, "mean_bonds_A": {"In–O": 2.133, "Al–O": 1.945, "Ga–O": 2.001, "Ga–O in tetrahedra": 1.843}, "electronic_permittivity_r2scan": 3.7, "share_of_exact_exchange": 0.27, "orbitals_of_the_edges_r2scan": {"valence": {"O 2p": 0.981, "Ga 4p": 0.007, "Ga 3d": 0.005}, "conduction": {"O 2s": 0.305, "O 2p": 0.037, "In 5s": 0.124, "Al 3s": 0.037, "Ga 4s": 0.48, "Ga 4p": 0.015}}, "gap_eV": {"r²SCAN": 2.997, "HSE06": 4.113, "dielectric-dependent hybrid": 5.035, "that hybrid with spin–orbit coupling": 5.036}, "structure_before_relaxing_A": {"symbols": ["O", "O", "O", "O", "O", "O", "O", "O", "O", "O", "O", "O", "In", "Al", "Ga", "Ga", "Ga", "Ga", "Ga", "Ga"], "cell": [[12.254, 0.0, 0.0], [0.0, 3.039, 0.0], [-1.356653, 0.0, 5.714983]], "positions": [[1.872678, 0.0, 0.628648], [7.999678, 1.5195, 0.628648], [5.729324, 0.0, 1.468751], [11.856324, 1.5195, 1.468751], [9.541201, 0.0, 2.497448], [3.414201, 1.5195, 2.497448], [1.356146, 0.0, 3.217535], [7.483146, 1.5195, 3.217535], [5.168023, 0.0, 4.246232], [-0.958977, 1.5195, 4.246232], [9.024669, 0.0, 5.086335], [2.897669, 1.5195, 5.086335], [7.661651, 0.0, 1.794505], [1.534651, 1.5195, 1.794505], [3.235696, 0.0, 3.920478], [9.362696, 1.5195, 3.920478], [10.873026, 0.0, 1.171571], [4.746026, 1.5195, 1.171571], [0.024321, 0.0, 4.543411], [6.151321, 1.5195, 4.543411]]}, "structure_after_relaxing_A": {"symbols": ["O", "O", "O", "O", "O", "O", "O", "O", "O", "O", "O", "O", "In", "Al", "Ga", "Ga", "Ga", "Ga", "Ga", "Ga"], "cell": [[12.254, 0.0, 0.0], [0.0, 3.039, 0.0], [-1.344973, 0.0, 5.726846]], "positions": [[1.863826, -0.0, 0.700384], [8.060545, 1.5195, 0.471579], [5.551472, -0.0, 1.361045], [11.958972, 1.5195, 1.504156], [9.684866, 0.0, 2.599188], [3.313929, 1.5195, 2.453299], [1.331437, -0.0, 3.173533], [7.534432, 1.5195, 3.350351], [5.105568, -0.0, 4.176462], [-0.862609, 1.5195, 4.330888], [9.162024, 0.0, 5.180078], [2.814063, 1.5195, 5.012792], [7.634461, -0.0, 1.816306], [1.510571, 1.5195, 1.824376], [3.195751, -0.0, 3.849309], [9.488, 1.5195, 4.024526], [10.966371, 0.0, 1.237881], [4.564347, 1.5195, 1.074418], [0.121343, 0.0, 4.620053], [6.090899, 1.5195, 4.50784]]}}], "superlattice": {"thicknesses_A": {"β-Al₀.₂₅In₀.₂₅Ga₁.₅O₃": 14.3, "β-AlIn₀.₂₅Ga₀.₇₅O₃": 14.0}, "atoms_held": [1, 4, 7, 10, 13, 16, 19, 21, 23, 25, 26, 28, 31, 34, 37, 39, 41, 44, 46, 48, 51, 53, 54, 56, 58, 60, 63, 66, 69, 72, 75, 78, 80, 82, 85, 88, 91, 93, 95, 98], "structure_before_relaxing_A": {"symbols": ["O", "O", "O", "O", "O", "O", "O", "O", "O", "O", "O", "O", "O", "O", "O", "O", "O", "O", "O", "O", "O", "O", "O", "O", "O", "O", "O", "O", "O", "O", "In", "In", "In", "Al", "Al", "Al", "Ga", "Ga", "Ga", "Ga", "Ga", "Ga", "Ga", "Ga", "Ga", "Ga", "Ga", "Ga", "Ga", "Ga", "O", "O", "O", "O", "O", "O", "O", "O", "O", "O", "O", "O", "O", "O", "O", "O", "O", "O", "O", "O", "O", "O", "O", "O", "O", "O", "O", "O", "O", "O", "In", "In", "Al", "Al", "Al", "Al", "Al", "Al", "Al", "Al", "Ga", "Ga", "Ga", "Ga", "Al", "Al", "Al", "Ga", "Ga", "Ga"], "cell": [[12.254, 0.0, 0.0], [0.0, 3.039, 0.0], [5.479195, 0.0, 28.342318]], "positions": [[1.863826, 0.0, 0.700384], [12.772853, 0.0, 6.42723], [11.42788, 0.0, 12.154076], [8.060545, 1.5195, 0.471579], [6.715572, 1.5195, 6.198425], [5.370599, 1.5195, 11.925271], [5.551472, 0.0, 1.361045], [4.206499, 0.0, 7.087891], [2.861526, 0.0, 12.814737], [11.958972, 1.5195, 1.504156], [10.613999, 1.5195, 7.231002], [9.269026, 1.5195, 12.957848], [9.684866, 0.0, 2.599188], [8.339893, 0.0, 8.326034], [6.99492, 0.0, 14.05288], [3.313929, 1.5195, 2.453299], [1.968956, 1.5195, 8.180145], [12.877983, 1.5195, 13.906991], [1.331437, 0.0, 3.173533], [12.240464, 0.0, 8.900379], [7.534432, 1.5195, 3.350351], [6.189459, 1.5195, 9.077197], [5.105568, 0.0, 4.176462], [3.760595, 0.0, 9.903308], [11.391391, 1.5195, 4.330888], [10.046418, 1.5195, 10.057734], [9.162024, 0.0, 5.180078], [7.817051, 0.0, 10.906924], [2.814063, 1.5195, 5.012792], [13.72309, 1.5195, 10.739638], [7.634461, 0.0, 1.816306], [6.289488, 0.0, 7.543152], [4.944515, 0.0, 13.269998], [1.510571, 1.5195, 1.824376], [12.419598, 1.5195, 7.551222], [11.074625, 1.5195, 13.278068], [3.195751, 0.0, 3.849309], [14.104778, 0.0, 9.576155], [9.488, 1.5195, 4.024526], [8.143027, 1.5195, 9.751372], [10.966371, 0.0, 1.237881], [9.621398, 0.0, 6.964727], [8.276425, 0.0, 12.691573], [4.564347, 1.5195, 1.074418], [3.219374, 1.5195, 6.801264], [14.128401, 1.5195, 12.52811], [12.375343, 0.0, 4.620053], [11.03037, 0.0, 10.346899], [6.090899, 1.5195, 4.50784], [4.745926, 1.5195, 10.234686], [10.017591, 0.0, 17.750941], [8.652642, 0.0, 23.361022], [4.017436, 1.5195, 17.571489], [14.906487, 1.5195, 23.18157], [13.758654, 0.0, 18.484429], [12.393705, 0.0, 24.09451], [7.9026, 1.5195, 18.621341], [6.537651, 1.5195, 24.231422], [5.651244, 0.0, 19.707783], [16.540295, 0.0, 25.317864], [11.489995, 1.5195, 19.546208], [10.125046, 1.5195, 25.156289], [10.897089, 0.0, 14.701514], [9.53214, 0.0, 20.311595], [8.167191, 0.0, 25.921676], [4.893341, 1.5195, 14.836806], [15.782392, 1.5195, 20.446887], [14.417443, 1.5195, 26.056968], [14.598558, 0.0, 15.581153], [13.233609, 0.0, 21.191234], [11.86866, 0.0, 26.801315], [8.710637, 1.5195, 15.752829], [7.345688, 1.5195, 21.36291], [5.980739, 1.5195, 26.972991], [6.546565, 0.0, 16.537499], [5.181616, 0.0, 22.14758], [16.070667, 0.0, 27.757661], [12.43679, 1.5195, 16.388804], [11.071841, 1.5195, 21.998885], [9.706892, 1.5195, 27.608966], [15.847342, 0.0, 18.91213], [14.482393, 0.0, 24.522211], [9.706411, 1.5195, 18.897356], [8.341462, 1.5195, 24.507437], [12.720735, 0.0, 15.287877], [11.355786, 0.0, 20.897958], [9.990837, 0.0, 26.508039], [6.838291, 1.5195, 15.452498], [5.473342, 1.5195, 21.062579], [16.362393, 1.5195, 26.67266], [6.917871, 0.0, 18.331859], [5.552922, 0.0, 23.94194], [12.769828, 1.5195, 18.18376], [11.404879, 1.5195, 23.793841], [9.615996, 0.0, 16.005278], [8.251047, 0.0, 21.615359], [6.886098, 0.0, 27.22544], [3.35288, 1.5195, 15.891548], [14.241931, 1.5195, 21.501629], [12.876982, 1.5195, 27.11171]]}, "structure_after_relaxing_A": {"symbols": ["O", "O", "O", "O", "O", "O", "O", "O", "O", "O", "O", "O", "O", "O", "O", "O", "O", "O", "O", "O", "O", "O", "O", "O", "O", "O", "O", "O", "O", "O", "In", "In", "In", "Al", "Al", "Al", "Ga", "Ga", "Ga", "Ga", "Ga", "Ga", "Ga", "Ga", "Ga", "Ga", "Ga", "Ga", "Ga", "Ga", "O", "O", "O", "O", "O", "O", "O", "O", "O", "O", "O", "O", "O", "O", "O", "O", "O", "O", "O", "O", "O", "O", "O", "O", "O", "O", "O", "O", "O", "O", "In", "In", "Al", "Al", "Al", "Al", "Al", "Al", "Al", "Al", "Ga", "Ga", "Ga", "Ga", "Al", "Al", "Al", "Ga", "Ga", "Ga"], "cell": [[12.254, 0.0, 0.0], [0.0, 3.039, 0.0], [5.479195, 0.0, 28.342318]], "positions": [[1.814166, 0.0, 0.633798], [12.772853, 0.0, 6.42723], [11.42228, -0.0, 12.174966], [8.05143, 1.5195, 0.473496], [6.715572, 1.5195, 6.198425], [5.374815, 1.5195, 11.92546], [5.555134, 0.0, 1.387331], [4.206499, 0.0, 7.087891], [2.856327, 0.0, 12.816986], [11.949233, 1.5195, 1.528621], [10.613999, 1.5195, 7.231002], [9.272733, 1.5195, 12.962029], [9.682545, 0.0, 2.599036], [8.339893, 0.0, 8.326034], [7.016501, 0.0, 14.07242], [3.301899, 1.5195, 2.424629], [1.968956, 1.5195, 8.180145], [12.864261, 1.5195, 13.941496], [1.331403, 0.0, 3.164453], [12.240464, 0.0, 8.900379], [7.536623, 1.5195, 3.356609], [6.189459, 1.5195, 9.077197], [5.098843, -0.0, 4.181566], [3.760595, 0.0, 9.903308], [11.388774, 1.5195, 4.342273], [10.046418, 1.5195, 10.057734], [9.162024, 0.0, 5.180078], [7.815913, -0.0, 10.909294], [2.814063, 1.5195, 5.012792], [13.717425, 1.5195, 10.747988], [7.635144, 0.0, 1.821586], [6.289488, 0.0, 7.543152], [4.94992, 0.0, 13.268446], [1.505064, 1.5195, 1.787112], [12.419598, 1.5195, 7.551222], [11.072829, 1.5195, 13.301847], [3.185218, 0.0, 3.838426], [14.104778, 0.0, 9.576155], [9.489063, 1.5195, 4.023871], [8.143027, 1.5195, 9.751372], [10.967819, 0.0, 1.240319], [9.621398, 0.0, 6.964727], [8.277759, 0.0, 12.687598], [4.578982, 1.5195, 1.069025], [3.219374, 1.5195, 6.801264], [14.10985, 1.5195, 12.541425], [12.375343, 0.0, 4.620053], [11.033262, -0.0, 10.354585], [6.090899, 1.5195, 4.50784], [4.745967, 1.5195, 10.232026], [10.014676, -0.0, 17.746092], [8.652642, 0.0, 23.361022], [4.019926, 1.5195, 17.565842], [14.906487, 1.5195, 23.18157], [13.758654, 0.0, 18.484429], [12.396558, -0.0, 24.090469], [7.9026, 1.5195, 18.621341], [6.538863, 1.5195, 24.229186], [5.651244, 0.0, 19.707783], [16.543064, 0.0, 25.324108], [11.489995, 1.5195, 19.546208], [10.127956, 1.5195, 25.157821], [10.895796, 0.0, 14.697936], [9.53214, 0.0, 20.311595], [8.171146, 0.0, 25.925798], [4.894244, 1.5195, 14.808922], [15.782392, 1.5195, 20.446887], [14.421043, 1.5195, 26.06893], [14.612682, 0.0, 15.564111], [13.233609, 0.0, 21.191234], [11.875804, 0.0, 26.806351], [8.712093, 1.5195, 15.733998], [7.345688, 1.5195, 21.36291], [5.985634, 1.5195, 26.97801], [6.551281, -0.0, 16.523421], [5.181616, 0.0, 22.14758], [16.080989, 0.0, 27.778094], [12.444991, 1.5195, 16.38654], [11.071841, 1.5195, 21.998885], [9.719361, 1.5195, 27.615026], [15.847342, 0.0, 18.91213], [14.485727, -0.0, 24.531002], [9.706411, 1.5195, 18.897356], [8.342707, 1.5195, 24.512924], [12.733443, 0.0, 15.285065], [11.355786, 0.0, 20.897958], [9.997425, 0.0, 26.513713], [6.838458, 1.5195, 15.431579], [5.473342, 1.5195, 21.062579], [16.367078, 1.5195, 26.690998], [6.91572, -0.0, 18.325721], [5.552922, 0.0, 23.94194], [12.770222, 1.5195, 18.184872], [11.404879, 1.5195, 23.793841], [9.612536, 0.0, 16.002182], [8.251047, 0.0, 21.615359], [6.890034, 0.0, 27.233723], [3.363986, 1.5195, 15.882595], [14.241931, 1.5195, 21.501629], [12.882104, 1.5195, 27.130637]]}}, "run_times": ["r²SCAN relaxation of a strained layer in the DFT code, 2 runs (20 atoms): 57 to 63 s each on 16 vCPUs (Intel Xeon).", "r²SCAN bands and permittivity of a strained layer in the DFT code, 2 runs (20 atoms): 110 to 188 s each on 16 vCPUs (AMD EPYC).", "r²SCAN, HSE06, dielectric-dependent hybrid and spin–orbit levels of a strained layer in the DFT code, 2 runs (20 atoms): 96 to 191 s each on 16 vCPUs (AMD EPYC).", "r²SCAN relaxation of the superlattice (100 atoms): 69 s on 16 vCPUs (AMD EPYC)."]}